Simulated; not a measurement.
{"material": "amorphous SiO₂/largely crystalline HfO₂ with an oxide layer of 75% Be and 25% Tb", "family": "dipole layers between amorphous silica and largely crystalline hafnia", "design": {"dopant": "Be", "codopant": "Tb", "share": 25}, "added_cations_1e14_per_cm2": {"Be": 5.44, "Tb": 1.81}, "method": "Learned potentials made this structure. NEP89 quenched the two films, and PET-MAD relaxed them, and then, with every mass set to 25 u, melted the middle of the stack at 5000 K, held it at 3200 K for 4.5 ps, cooled it to 1400 K in 9 ps and then to 100 K, and relaxed it. r²SCAN in our DFT code at 500 eV (PAW, Γ point, dipole correction) then relaxed it for up to 12 steps, towards 0.12 eV/Å. Atoms tagged 0 stayed where the potentials put them, and those tagged 2 moved as one body. The undoped stacks' and crystalline oxides' values were calculated beforehand in our DFT code, with the same PAW files. A threshold shift is the vacuum step of a blank, which is the same stack with a layer of HfO₂, less this stack's. The learned potential is poor for open 4f shells, so it melted Y in place of Tb, and only the DFT relaxation tells the two apart. There Tb is trivalent, with its 4f electrons held in the core, so their levels are left out of the gap.", "check_against_measurements": "This method missed its check: for six elements, differences between mean shifts were 0.32 V off, where 0.25 was allowed and predicting no change gives 0.44. That supports a large change's direction, and not its size. The other quantities are unchecked. No measured shift was compared for Be. No measured shift was compared for Tb.", "limits": "There is no silicon channel, gate metal or fixed charge, and the layer was put at the interface by hand. The potentials have no explicit long-range electrostatics. PET-MAD's energies favour large dipoles more than r²SCAN's do, so it probably exaggerates differences between layers. The slab's free faces can set its gap. The melt's height is fixed by an assumed volume for each oxide, which the added thickness mostly repeats.", "note": "This is one small glass. Its step scatters from glass to glass by 0.6 to 1.2 V, depending on the layer, so only the mean of many is a prediction. A state's shares are as our DFT code divides it among the atoms, and another division would give other shares.", "caution": "Some of these results are doubtful; see the notes after them.", "zero_of_the_shifts": "The blank only adds HfO₂ to HfO₂, which should shift nothing, yet its vacuum step lies 0.26 ± 0.05 V from that of the stack with no layer, for an unknown cause. So the zero of these shifts is unsure by about that much, and those from the blank were mostly more negative than the measured ones. This layer's mean shift is negative from the blank and positive from the stack with no layer, so the calculation doesn't show which way it moves a threshold.", "threshold_shift_of_all_cells_V": {"mean": -0.131, "standard_error": 0.073, "cells": 128, "mean_from_the_stack_with_no_layer": 0.133}, "r2SCAN": {"vacuum_step_hafnia_less_silica_eV": -2.584, "slab_gap_eV": 3.55, "highest_filled_state_shares": {"O": 0.95, "Si": 0.03, "Hf": 0.0, "Be": 0.02, "Tb": 0.0}, "lowest_empty_state_shares": {"O": 0.4, "Si": 0.0, "Hf": 0.6, "Be": 0.0, "Tb": 0.0}, "threshold_shift_V": 0.762, "largest_force_left_eV_per_angstrom": 0.615, "dopants": {"Be": {"effective_coordination_number": 3.43, "oxygen_bond_angstrom": 1.586, "share_of_its_oxygens_on_Si": 0.59, "share_of_its_oxygens_on_Hf": 0.53}, "Tb": {"effective_coordination_number": 6.06, "oxygen_bond_angstrom": 2.3, "share_of_its_oxygens_on_Si": 0.23, "share_of_its_oxygens_on_Hf": 0.92}}, "Si_O_Si_bridges": 40, "oxygens_on_one_Si": 16, "O_O_bonds": 0}, "structure_from_the_learned_potentials": {"cell_angstrom": [10.5, 10.5, 28.0], "elements": "O O Si O O O O O O Si Si Si Si O O Si O Si O O O Si Si O O Si O O Si O O O O Si O Si Si O O Si O O O O O O O O Si O O O Si O O O O Si Si Si Si O Si Si O O O O O Si O O Hf O O Hf O Hf Hf O O O Hf Hf O O Hf O Hf O Hf O O O Hf O Hf O O O O O Hf O O O O O O O O O O O O O O O O Hf O O Hf Hf O O O Hf O O Hf Hf O O O Hf O O Hf Hf O Hf Hf Hf O Be O O Tb Be Tb Be O Be O Be O O Be O O", "tags": "11001001010010001110111011101010100111100110100101100101011000010011101021212121212121112222221211111221222211121111211111121122221122221221212211111111111111111", "positions_angstrom": [[8.62, 5.289, 16.704], [4.299, 8.495, 9.901], [0.344, 5.976, 6.219], [9.718, 9.804, 5.407], [0.703, 4.928, 10.188], [4.152, 6.838, 7.906], [7.251, 0.693, 5.292], [9.109, 4.164, 11.562], [0.529, 8.757, 7.526], [5.68, 2.371, 11.788], [0.458, 9.596, 8.898], [3.5, 6.407, 6.479], [5.575, 5.224, 12.161], [6.832, 5.11, 6.769], [0.654, 3.058, 7.95], [5.507, 4.121, 6.637], [6.944, 10.234, 9.842], [7.035, 9.2, 11.121], [7.792, 5.536, 9.168], [6.113, 8.684, 7.911], [1.543, 2.398, 10.322], [4.601, 3.936, 9.607], [7.822, 6.42, 10.506], [4.323, 5.068, 6.022], [2.557, 7.464, 11.646], [2.939, 8.763, 10.781], [5.699, 3.703, 12.746], [5.189, 3.599, 8.145], [0.433, 2.064, 9.214], [5.562, 2.706, 5.765], [9.329, 6.723, 10.985], [8.28, 10.356, 7.495], [5.173, 1.197, 12.738], [6.818, 10.139, 8.178], [4.544, 0.043, 5.375], [1.535, 4.514, 13.287], [1.928, 3.98, 10.49], [5.855, 9.318, 12.215], [9.738, 9.161, 9.825], [5.759, 1.071, 5.928], [3.595, 9.379, 7.526], [4.87, 6.035, 13.332], [3.071, 4.329, 9.416], [9.48, 6.137, 7.148], [10.195, 0.138, 14.546], [8.721, 3.647, 7.499], [3.735, 7.748, 5.517], [1.799, 9.232, 9.76], [0.486, 8.895, 5.892], [9.476, 2.118, 9.94], [6.962, 7.745, 10.391], [1.92, 6.02, 6.696], [4.563, 8.34, 8.33], [4.721, 2.588, 10.511], [1.916, 9.595, 5.447], [5.2, 5.143, 10.578], [0.292, 7.362, 5.322], [4.579, 10.167, 12.782], [7.9, 4.48, 15.419], [8.717, 0.44, 6.023], [3.476, 9.358, 5.897], [0.119, 4.393, 5.74], [10.071, 3.192, 6.734], [8.749, 2.59, 11.272], [9.642, 1.796, 6.022], [0.574, 0.648, 8.522], [3.338, 10.015, 11.757], [0.602, 5.726, 12.674], [2.083, 0.481, 16.781], [8.234, 5.179, 7.636], [7.17, 2.319, 11.152], [5.866, 0.78, 7.525], [6.715, 6.014, 21.182], [6.775, 5.831, 19.036], [4.966, 7.127, 20.891], [9.597, 8.872, 13.879], [6.714, 4.64, 22.654], [4.906, 4.739, 18.491], [1.467, 3.35, 22.282], [4.064, 3.904, 16.486], [3.217, 4.641, 22.653], [6.825, 0.641, 19.084], [8.466, 8.6, 22.278], [3.165, 2.192, 17.379], [1.468, 9.855, 20.695], [10.209, 0.189, 19.015], [8.386, 4.456, 18.648], [1.363, 3.047, 17.403], [3.215, 6.014, 21.179], [3.215, 9.89, 22.654], [10.216, 0.767, 21.178], [10.216, 4.643, 22.654], [3.216, 2.2, 22.708], [6.716, 7.45, 22.707], [1.511, 10.035, 18.499], [1.467, 4.604, 20.698], [10.176, 7.165, 16.665], [10.2, 5.441, 19.005], [0.773, 7.728, 14.943], [3.153, 7.052, 15.905], [2.424, 5.217, 14.454], [8.464, 4.605, 20.699], [8.466, 3.35, 22.281], [3.371, 3.453, 18.93], [10.216, 2.202, 22.706], [3.215, 7.449, 22.704], [4.966, 1.878, 20.891], [10.216, 7.453, 22.706], [7.187, 5.725, 11.956], [0.907, 8.521, 17.44], [8.858, 7.832, 18.048], [8.464, 9.854, 20.694], [8.66, 7.784, 15.317], [1.074, 5.736, 16.708], [8.771, 2.634, 18.244], [3.2, 0.688, 19.069], [8.465, 7.129, 20.89], [3.129, 6.06, 18.82], [6.465, 5.197, 15.398], [7.179, 1.79, 17.325], [5.088, 1.106, 17.18], [8.039, 2.819, 15.585], [9.762, 2.074, 14.42], [6.715, 0.764, 21.181], [8.734, 4.656, 14.077], [0.752, 3.256, 13.985], [10.215, 9.893, 22.647], [1.467, 8.6, 22.278], [4.965, 9.852, 20.697], [1.467, 1.881, 20.891], [8.393, 9.713, 18.539], [1.538, 4.68, 18.45], [4.967, 4.602, 20.696], [6.717, 2.2, 22.707], [6.716, 9.891, 22.653], [4.966, 8.598, 22.28], [6.448, 8.815, 18.087], [8.466, 1.881, 20.89], [3.215, 0.764, 21.182], [4.386, 5.485, 15.245], [1.465, 7.13, 20.889], [4.976, 10.076, 18.517], [10.215, 6.015, 21.182], [4.967, 3.349, 22.28], [2.471, 4.046, 12.053], [1.246, 7.176, 12.287], [4.986, 6.343, 17.151], [8.237, 0.179, 16.845], [7.027, 7.085, 16.971], [1.808, 6.347, 15.419], [2.518, 9.182, 15.555], [8.339, 4.888, 12.667], [8.395, 9.128, 12.099], [10.249, 5.399, 11.237], [4.072, 9.768, 14.253], [3.614, 7.176, 17.567], [3.561, 8.77, 17.848], [0.239, 8.352, 12.377], [9.685, 8.415, 11.147], [6.445, 3.584, 17.99], [9.138, 1.817, 12.65]]}, "structure_after_r2SCAN": {"cell_angstrom": [10.5, 10.5, 28.0], "elements": "O O Si O O O O O O Si Si Si Si O O Si O Si O O O Si Si O O Si O O Si O O O O Si O Si Si O O Si O O O O O O O O Si O O O Si O O O O Si Si Si Si O Si Si O O O O O Si O O Hf O O Hf O Hf Hf O O O Hf Hf O O Hf O Hf O Hf O O O Hf O Hf O O O O O Hf O O O O O O O O O O O O O O O O Hf O O Hf Hf O O O Hf O O Hf Hf O O O Hf O O Hf Hf O Hf Hf Hf O Be O O Tb Be Tb Be O Be O Be O O Be O O", "tags": "11001001010010001110111011101010100111100110100101100101011000010011101021212121212121112222221211111221222211121111211111121122221122221221212211111111111111111", "positions_angstrom": [[8.79, 6.199, 16.428], [4.324, 8.586, 9.895], [0.344, 5.976, 6.219], [9.718, 9.804, 5.407], [0.707, 4.873, 10.145], [4.152, 6.838, 7.906], [7.251, 0.693, 5.292], [9.25, 4.299, 11.768], [0.529, 8.757, 7.526], [5.764, 2.548, 11.818], [0.458, 9.596, 8.898], [3.5, 6.407, 6.479], [5.586, 5.371, 12.005], [6.832, 5.11, 6.769], [0.654, 3.058, 7.95], [5.507, 4.121, 6.637], [6.949, 10.36, 9.808], [7.099, 9.32, 11.048], [7.801, 5.575, 9.138], [6.113, 8.684, 7.911], [1.643, 2.368, 10.301], [4.61, 3.97, 9.58], [7.818, 6.516, 10.408], [4.323, 5.068, 6.022], [2.681, 7.627, 11.716], [2.996, 8.901, 10.794], [5.618, 3.912, 12.716], [5.189, 3.599, 8.145], [0.462, 2.072, 9.241], [5.562, 2.706, 5.765], [9.304, 6.727, 11.025], [8.28, 10.356, 7.495], [5.304, 1.342, 12.743], [6.818, 10.139, 8.178], [4.544, 0.043, 5.375], [1.599, 4.791, 13.308], [1.946, 3.96, 10.517], [5.932, 9.416, 12.144], [9.693, 9.101, 9.716], [5.759, 1.071, 5.928], [3.595, 9.379, 7.526], [4.912, 6.383, 13.009], [3.074, 4.337, 9.441], [9.48, 6.137, 7.148], [10.796, 0.414, 14.324], [8.721, 3.647, 7.499], [3.735, 7.748, 5.517], [1.796, 9.303, 9.808], [0.486, 8.895, 5.892], [9.589, 2.184, 10.143], [7.03, 7.874, 10.299], [1.92, 6.02, 6.696], [4.563, 8.34, 8.33], [4.827, 2.666, 10.52], [1.916, 9.595, 5.447], [5.201, 5.244, 10.44], [0.292, 7.362, 5.322], [4.729, 10.318, 12.739], [8.074, 5.454, 15.087], [8.717, 0.44, 6.023], [3.476, 9.358, 5.897], [0.119, 4.393, 5.74], [10.071, 3.192, 6.734], [8.868, 2.741, 11.47], [9.642, 1.796, 6.022], [0.574, 0.648, 8.522], [3.41, 10.159, 11.789], [0.708, 5.921, 12.535], [2.274, 1.29, 16.408], [8.234, 5.179, 7.636], [7.29, 2.503, 11.303], [5.866, 0.78, 7.525], [6.944, 6.973, 20.791], [6.963, 6.772, 18.662], [5.196, 8.087, 20.5], [9.787, 9.296, 13.618], [6.943, 5.6, 22.263], [5.076, 5.644, 18.13], [1.697, 4.31, 21.891], [4.295, 4.756, 16.232], [3.446, 5.601, 22.262], [7.096, 1.585, 18.66], [8.696, 9.56, 21.887], [3.343, 3.039, 17.039], [1.698, 10.815, 20.304], [10.482, 1.104, 18.607], [8.566, 5.347, 18.297], [1.548, 3.823, 17.146], [3.444, 6.973, 20.789], [3.445, 10.85, 22.263], [10.446, 1.727, 20.787], [10.445, 5.603, 22.264], [3.446, 3.16, 22.318], [6.946, 8.41, 22.316], [1.795, 10.847, 18.114], [1.697, 5.564, 20.307], [10.32, 7.892, 16.554], [10.39, 6.448, 18.626], [0.813, 8.194, 14.695], [3.178, 7.802, 15.611], [2.519, 5.723, 14.306], [8.694, 5.565, 20.308], [8.696, 4.309, 21.891], [3.577, 4.324, 18.603], [10.446, 3.161, 22.315], [3.445, 8.409, 22.314], [5.196, 2.838, 20.501], [10.446, 8.412, 22.315], [7.178, 5.792, 11.779], [1.13, 9.304, 17.11], [9.04, 8.842, 17.838], [8.694, 10.814, 20.303], [8.81, 8.63, 15.229], [1.222, 6.439, 16.469], [8.971, 3.547, 17.846], [3.43, 1.604, 18.682], [8.695, 8.089, 20.5], [3.298, 6.926, 18.498], [6.583, 6.078, 15.19], [7.327, 2.796, 16.895], [5.307, 2.031, 16.801], [8.164, 3.803, 15.214], [9.944, 2.249, 14.655], [6.945, 1.724, 20.791], [8.866, 5.964, 13.836], [0.753, 3.666, 14.178], [10.445, 10.853, 22.257], [1.697, 9.56, 21.887], [5.195, 10.811, 20.306], [1.697, 2.841, 20.5], [8.694, 10.759, 18.092], [1.742, 5.483, 18.145], [5.196, 5.562, 20.305], [6.946, 3.16, 22.317], [6.946, 10.851, 22.262], [5.196, 9.557, 21.89], [6.722, 9.95, 17.426], [8.695, 2.84, 20.5], [3.445, 1.724, 20.791], [4.481, 6.297, 14.968], [1.695, 8.089, 20.499], [5.201, 10.98, 18.1], [10.445, 6.975, 20.791], [5.196, 4.308, 21.889], [2.44, 4.072, 12.104], [1.306, 7.339, 12.184], [5.101, 7.277, 16.84], [8.729, 1.339, 16.284], [7.163, 8.006, 16.663], [1.876, 6.978, 15.153], [2.368, 9.933, 15.083], [8.551, 5.47, 12.484], [8.464, 9.303, 11.976], [10.35, 5.444, 11.209], [4.364, 9.939, 14.246], [3.731, 8.048, 17.224], [3.752, 9.619, 17.657], [0.307, 8.499, 12.158], [9.683, 8.444, 11.067], [6.652, 4.458, 17.76], [9.227, 1.993, 12.894]]}, "notes_on_the_results": {"known_limit": "Where our DFT code holds a lanthanide's 4f shell in the core, it uses pslibrary's PAW files with an added f projector. That projector was set by agreement with VASP, so a repeat in VASP isn't wholly independent. "}, "run_times": ["melt and quench of 2 cells with the learned potential PET-MAD, 64 runs (161 atoms): 2,638 to 6,477 s each on 4 vCPUs (AMD EPYC, Intel Xeon).", "r²SCAN relaxation in our DFT code, 128 runs (161 atoms): 132 to 972 s each on 16 vCPUs (AMD EPYC, Intel Xeon).", "HSE06 single point in our DFT code, 4 runs (161 atoms): 801 to 875 s each on 16 vCPUs (AMD EPYC, Intel Xeon)."]}